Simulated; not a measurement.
{"formula": "MnOF2", "space_group": "P2_1/c", "property": "surface energy and band edges", "of": {"face": "(1 0 0)", "termination": "half a plane of O, with half a plane of O at 0.84 Å and F at 2.30 Å beneath it as cut"}, "method": {"name": "r²SCAN on a slab, with HSE06 for the band edges that are marked so", "program": "dft", "known_error": "Magnets with a gap are untested, and on ten faces of other crystals ionisation energies were on average 0.8 eV too low in r²SCAN and 0.4 eV off in HSE06, and up to 1.7 and 1.1 too low."}, "notes": ["The slab was started in the crystal's magnetic order, and no other was tried at the face.", "The band edges are the crystal's own, and leave out the face's states in the gap.", "The moments are sizes, for each element's outermost atoms, however deep those lie. Each is within a sphere whose radius is about 0.4 of its atom's shortest bond, so a change in that bond at the face changes the value by that alone.", "The cut isn't flat, but goes round some atoms.", "The cut breaks 7.1 Mn–O (1.99 Å) bonds per nm², for the two new faces together.", "The slab's atoms weren't shaken in DFT, so any distortion that orders the orbitals at the face may have been missed. In our tests with a U on six faces whose ions have a choice of orbitals, shaking lowered two surface energies, by 12 and 23%.", "The slab is bare and stoichiometric. A learned potential (PET-OMat) chose its cut and starting positions, from which r²SCAN relaxed it, with its middle held. A reconstruction may have been missed.", "The remaining notes are on the crystal's structure and ground state.", "r²SCAN can choose the wrong magnetic order, or give one to a crystal that really has none."], "caution": "Some of these results are doubtful; see the notes after them.", "structure": {"cell": {"a": 7.455, "b": 4.837, "c": 5.784, "beta": 102.11}, "sites": [["Mn", "4e", 0.182, 0.0148, 0.3897], ["O", "4e", 0.4423, 0.5957, 1.003], ["F", "4e", 0.0845, 0.6601, 0.1789], ["F", "4e", 0.2415, 0.1536, 0.0964]], "relaxed_in": "r²SCAN", "starting_structure": "a calculated one from the Alexandria database", "slab": {"atoms": 48, "thickness_A": 21.9, "surface_cell": {"a": 4.84, "b": 5.78, "gamma": 90.0}}}, "values": {"surface_energy_J_per_m2": 0.28, "ionisation_energy_eV": 6.24, "electron_affinity_eV": 5.52, "ionisation_energy_hse06_eV": 6.74, "electron_affinity_hse06_eV": 5.16, "gap_at_face_eV": 0.44, "filled_surface_states_above_valence_top_eV": 0.29, "tensile_surface_stress_averaged_over_directions_N_per_m": 0.2, "outer_atoms_move_out_from_slab_middle_A": {"O": 0.08}, "moment_within_spheres_of_topmost_atoms_μB": {"O": 0.53, "Mn": 3.92}, "their_moment_within_spheres_in_the_crystal_μB": {"O": 0.39, "Mn": 3.8}}, "ground_state": {"method": "r²SCAN", "program": "dft", "energy_above_hull_meV_per_atom": 238, "magnetic_order": "antiferromagnetic"}, "notes_on_the_results": {"notes": ["In r²SCAN+U (U = 1.7 eV on Mn) the crystal has a gap of 0.22 eV. Here it's relaxed and cut without the U, which our slabs keep only for closed shells, or for magnets with a clear gap. The slab's d or f electrons may still have settled in other orbitals than the crystal's, which isn't checked directly.", "Another cut of this face gives 0.27 J/m², as the mean of its two sides.", "The remaining notes are on the crystal's structure and ground state.", "Without a U, the gap in r²SCAN of a compound with moments on an open d shell can be several times too narrow."]}, "run_times": {"this_property": ["The learned potential PET-OMat, first guess at the structure, which DFT may not use (16 atoms): 12 s on 4 vCPUs (Intel Xeon).", "The learned potential PET-OMat, screening and relaxations of candidate slabs, 3 runs: from 89 s (at most 96 atoms, 1 face) to 8.1 min (at most 96 atoms, 14 faces) on 16 vCPUs (Intel Xeon), summing to 13 min.", "r²SCAN single point, 12 runs (spin-polarised): from 14 s (16 atoms, 150 k-points) to 2.0 min (96 atoms, 16 k-points, cell with vacuum) on 16 vCPUs (AMD EPYC), summing to 8.4 min.", "r²SCAN relaxation in a fixed cell, 6 runs (spin-polarised, cell with vacuum): from 50 s (32 atoms, 20 k-points, 6 steps) to 2.6 min (64 atoms, 9 k-points, 14 steps) on 16 vCPUs (AMD EPYC), summing to 9.9 min.", "r²SCAN single point with band energies, 4 runs (spin-polarised): from 7 s (16 atoms, 80 k-points, bands at 1 k-point) to 3.0 min (96 atoms, 16 k-points, bands at 20 k-points, cell with vacuum) on 16 vCPUs (AMD EPYC), summing to 7.6 min.", "r²SCAN single point with band energies (16 atoms, 36 k-points, bands at 1 k-point, spin-polarised): 13 s on 4 vCPUs (AMD EPYC).", "HSE06 single point with band energies (16 atoms, 36 k-points, bands at 6 k-points, spin-polarised): 42 s on 16 vCPUs (AMD EPYC).", "HSE06 single point, 3 runs (spin-polarised, cell with vacuum): from 94 s (32 atoms, 12 k-points) to 3.6 min (64 atoms, 6 k-points) on 16 vCPUs (AMD EPYC), summing to 7.0 min.", "Together these used 13 vCPU-hours.", "These runs were for 3 cuts of its faces together."]}}